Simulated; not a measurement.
{"series": "Ions by the loss of I from GeIX3, in the gas", "what_changes": "the ligand X", "about": "These values are gathered from the members' own records, and the series may have further members that aren't given here. A pair of members is compared in the methods that have both. The methods disagree on it if two put it in opposite orders, each by more than any stated margin, and it's otherwise too close to tell if one is within that margin. Signs are counted likewise. A percentage is null where the mean size is within the margin. Agreement between methods doesn't show that they're right.", "quantities": [{"quantity": "the threshold at 0 K of dissociative attachment, with the electron on what is lost, in eV", "methods_and_checks": ["A threshold is the least energy that an electron has to bring for the parts at rest, with no barrier or resonance calculated, and a negative one means that the step gives out energy. Single points in PySCF, in a triple-zeta basis with diffuse functions (quadruple zeta for CCSD(T)), on ωB97X-D3(BJ) structures, with a shared spin–orbit shift and, unless the value is vertical, zero-point energy. A member may never have been made. Each ion has the lowest form that any start reached. Other isomers weren't searched for, and may lie lower. Thresholds of attachment aren't checked against measurements."], "members": [{"member": "e⁻ + GeH3I → GeH3 + I⁻ (X = H)", "ωB97M-V": -0.18, "PBE0-D3(BJ)": -0.11, "r²SCAN-D4": -0.22, "B2GP-PLYP-D3(BJ)": -0.06, "CCSD(T)": -0.16}, {"member": "e⁻ + GeMe3I → GeMe3 + I⁻ (X = Me)", "ωB97M-V": 0.19, "PBE0-D3(BJ)": 0.23, "r²SCAN-D4": 0.13, "B2GP-PLYP-D3(BJ)": 0.31, "CCSD(T)": 0.22}, {"member": "e⁻ + GeF3I → GeF3 + I⁻ (X = F)", "ωB97M-V": -0.3, "PBE0-D3(BJ)": -0.24, "r²SCAN-D4": -0.32, "B2GP-PLYP-D3(BJ)": -0.15, "CCSD(T)": -0.16}, {"member": "e⁻ + GeCl3I → GeCl3 + I⁻ (X = Cl)", "ωB97M-V": -0.5, "PBE0-D3(BJ)": -0.45, "r²SCAN-D4": -0.57, "B2GP-PLYP-D3(BJ)": -0.35, "CCSD(T)": -0.4}, {"member": "e⁻ + GeBr3I → GeBr3 + I⁻ (X = Br)", "ωB97M-V": -0.61, "PBE0-D3(BJ)": -0.57, "r²SCAN-D4": -0.69, "B2GP-PLYP-D3(BJ)": -0.46, "CCSD(T)": -0.53}], "agreement": {"margin": 0.05, "all methods": {"on_each_member's_sign": {"agree": 5, "disagree": 0}, "on_each_pair's_order": {"agree": 9, "disagree": 0, "too_close_to_tell": 1}}, "PBE0-D3(BJ) against ωB97M-V": {"on_each_member's_sign": {"agree": 5, "disagree": 0}, "on_each_pair's_order": {"agree": 10, "disagree": 0}, "mean_difference": 0.052, "mean_absolute_difference_as_percent_of_the_mean_size": 14.6, "mean_absolute_difference_in_changes_between_members_as_percent_of_their_mean_size": 4.2}, "r²SCAN-D4 against ωB97M-V": {"on_each_member's_sign": {"agree": 5, "disagree": 0}, "on_each_pair's_order": {"agree": 10, "disagree": 0}, "mean_difference": -0.054, "mean_absolute_difference_as_percent_of_the_mean_size": 15.2, "mean_absolute_difference_in_changes_between_members_as_percent_of_their_mean_size": 7.8}, "B2GP-PLYP-D3(BJ) against ωB97M-V": {"on_each_member's_sign": {"agree": 5, "disagree": 0}, "on_each_pair's_order": {"agree": 10, "disagree": 0}, "mean_difference": 0.138, "mean_absolute_difference_as_percent_of_the_mean_size": 38.8, "mean_absolute_difference_in_changes_between_members_as_percent_of_their_mean_size": 4.7}, "CCSD(T) against ωB97M-V": {"on_each_member's_sign": {"agree": 5, "disagree": 0}, "on_each_pair's_order": {"agree": 9, "disagree": 0, "too_close_to_tell": 1}, "mean_difference": 0.074, "mean_absolute_difference_as_percent_of_the_mean_size": 20.8, "mean_absolute_difference_in_changes_between_members_as_percent_of_their_mean_size": 16.1}}}, {"quantity": "the threshold at 0 K of dissociative ionisation, in eV", "methods_and_checks": ["A threshold is the least energy that an electron has to bring for the parts at rest, with no barrier or resonance calculated, and a negative one means that the step gives out energy. Single points in PySCF, in a triple-zeta basis with diffuse functions (quadruple zeta for CCSD(T)), on ωB97X-D3(BJ) structures, with a shared spin–orbit shift and, unless the value is vertical, zero-point energy. A member may never have been made. Each ion has the lowest form that any start reached. Other isomers weren't searched for, and may lie lower. The check that follows covers only the members that are marked as within it. On 16 measured thresholds of dissociative ionisation (of halomethanes, three hydrides and three carbonyls), ωB97M-V is off by a mean of 0.25 eV (2.1%), which passes the limit of 3% that was set beforehand, as do its trends."], "members": [{"member": "e⁻ + GeH3I → GeH3⁺ + I + 2 e⁻ (X = H)", "ωB97M-V": 10.64, "PBE0-D3(BJ)": 10.87, "r²SCAN-D4": 10.94, "B2GP-PLYP-D3(BJ)": 10.75, "CCSD(T)": 10.76}, {"member": "e⁻ + GeMe3I → GeMe3⁺ + I + 2 e⁻ (X = Me)", "ωB97M-V": 9.35, "PBE0-D3(BJ)": 9.47, "r²SCAN-D4": 9.5, "B2GP-PLYP-D3(BJ)": 9.48, "CCSD(T)": 9.49}, {"member": "e⁻ + GeF3I → GeF3⁺ + I + 2 e⁻ (X = F)", "ωB97M-V": 12.74, "PBE0-D3(BJ)": 12.88, "r²SCAN-D4": 12.89, "B2GP-PLYP-D3(BJ)": 12.85, "CCSD(T)": 12.81}, {"member": "e⁻ + GeCl3I → GeCl3⁺ + I + 2 e⁻ (X = Cl)", "ωB97M-V": 10.91, "PBE0-D3(BJ)": 11.04, "r²SCAN-D4": 11.03, "B2GP-PLYP-D3(BJ)": 11.03, "CCSD(T)": 10.98}, {"member": "e⁻ + GeBr3I → GeBr3⁺ + I + 2 e⁻ (X = Br)", "ωB97M-V": 10.44, "PBE0-D3(BJ)": 10.54, "r²SCAN-D4": 10.51, "B2GP-PLYP-D3(BJ)": 10.52, "CCSD(T)": 10.47}], "agreement": {"margin": 0.05, "all methods": {"on_each_member's_sign": {"agree": 5, "disagree": 0}, "on_each_pair's_order": {"agree": 10, "disagree": 0}}, "PBE0-D3(BJ) against ωB97M-V": {"on_each_member's_sign": {"agree": 5, "disagree": 0}, "on_each_pair's_order": {"agree": 10, "disagree": 0}, "mean_difference": 0.144, "mean_absolute_difference_as_percent_of_the_mean_size": 1.3, "mean_absolute_difference_in_changes_between_members_as_percent_of_their_mean_size": 3.9}, "r²SCAN-D4 against ωB97M-V": {"on_each_member's_sign": {"agree": 5, "disagree": 0}, "on_each_pair's_order": {"agree": 10, "disagree": 0}, "mean_difference": 0.158, "mean_absolute_difference_as_percent_of_the_mean_size": 1.5, "mean_absolute_difference_in_changes_between_members_as_percent_of_their_mean_size": 6.8}, "B2GP-PLYP-D3(BJ) against ωB97M-V": {"on_each_member's_sign": {"agree": 5, "disagree": 0}, "on_each_pair's_order": {"agree": 10, "disagree": 0}, "mean_difference": 0.11, "mean_absolute_difference_as_percent_of_the_mean_size": 1.0, "mean_absolute_difference_in_changes_between_members_as_percent_of_their_mean_size": 1.5}, "CCSD(T) against ωB97M-V": {"on_each_member's_sign": {"agree": 5, "disagree": 0}, "on_each_pair's_order": {"agree": 10, "disagree": 0}, "mean_difference": 0.086, "mean_absolute_difference_as_percent_of_the_mean_size": 0.8, "mean_absolute_difference_in_changes_between_members_as_percent_of_their_mean_size": 3.7}}}, {"quantity": "the threshold at 0 K of dissociative attachment, with the electron on what remains, in eV", "methods_and_checks": ["A threshold is the least energy that an electron has to bring for the parts at rest, with no barrier or resonance calculated, and a negative one means that the step gives out energy. Single points in PySCF, in a triple-zeta basis with diffuse functions (quadruple zeta for CCSD(T)), on ωB97X-D3(BJ) structures, with a shared spin–orbit shift and, unless the value is vertical, zero-point energy. A member may never have been made. Each ion has the lowest form that any start reached. Other isomers weren't searched for, and may lie lower. Thresholds of attachment aren't checked against measurements."], "members": [{"member": "e⁻ + GeH3I → GeH3⁻ + I (X = H)", "ωB97M-V": 1.11, "PBE0-D3(BJ)": 1.28, "r²SCAN-D4": 1.21, "B2GP-PLYP-D3(BJ)": 1.33, "CCSD(T)": 1.17}, {"member": "e⁻ + GeMe3I → GeMe3⁻ + I (X = Me)", "ωB97M-V": 1.9, "PBE0-D3(BJ)": 2.1, "r²SCAN-D4": 2.01, "B2GP-PLYP-D3(BJ)": 2.06, "CCSD(T)": 1.9}, {"member": "e⁻ + GeF3I → GeF3⁻ + I (X = F)", "ωB97M-V": -1.19, "PBE0-D3(BJ)": -0.93, "r²SCAN-D4": -0.92, "B2GP-PLYP-D3(BJ)": -0.97, "CCSD(T)": -0.99}, {"member": "e⁻ + GeCl3I → GeCl3⁻ + I (X = Cl)", "ωB97M-V": -1.45, "PBE0-D3(BJ)": -1.22, "r²SCAN-D4": -1.28, "B2GP-PLYP-D3(BJ)": -1.24, "CCSD(T)": -1.31}, {"member": "e⁻ + GeBr3I → GeBr3⁻ + I (X = Br)", "ωB97M-V": -1.56, "PBE0-D3(BJ)": -1.33, "r²SCAN-D4": -1.4, "B2GP-PLYP-D3(BJ)": -1.34, "CCSD(T)": -1.45}], "agreement": {"margin": 0.05, "all methods": {"on_each_member's_sign": {"agree": 5, "disagree": 0}, "on_each_pair's_order": {"agree": 10, "disagree": 0}}, "PBE0-D3(BJ) against ωB97M-V": {"on_each_member's_sign": {"agree": 5, "disagree": 0}, "on_each_pair's_order": {"agree": 10, "disagree": 0}, "mean_difference": 0.218, "mean_absolute_difference_as_percent_of_the_mean_size": 15.1, "mean_absolute_difference_in_changes_between_members_as_percent_of_their_mean_size": 2.2}, "r²SCAN-D4 against ωB97M-V": {"on_each_member's_sign": {"agree": 5, "disagree": 0}, "on_each_pair's_order": {"agree": 10, "disagree": 0}, "mean_difference": 0.162, "mean_absolute_difference_as_percent_of_the_mean_size": 11.2, "mean_absolute_difference_in_changes_between_members_as_percent_of_their_mean_size": 4.2}, "B2GP-PLYP-D3(BJ) against ωB97M-V": {"on_each_member's_sign": {"agree": 5, "disagree": 0}, "on_each_pair's_order": {"agree": 10, "disagree": 0}, "mean_difference": 0.206, "mean_absolute_difference_as_percent_of_the_mean_size": 14.3, "mean_absolute_difference_in_changes_between_members_as_percent_of_their_mean_size": 1.4}, "CCSD(T) against ωB97M-V": {"on_each_member's_sign": {"agree": 5, "disagree": 0}, "on_each_pair's_order": {"agree": 10, "disagree": 0}, "mean_difference": 0.102, "mean_absolute_difference_as_percent_of_the_mean_size": 7.1, "mean_absolute_difference_in_changes_between_members_as_percent_of_their_mean_size": 5.1}}}]}